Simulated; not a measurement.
{"formula": "Si2(CN2)N2", "space_group": "Aea2", "property": "point defect", "of": {"defect": "B on C's site"}, "method": {"name": "HSE06 supercell at one k-point, with the atoms relaxed from where r²SCAN left them after a search in PBEsol, and corrected for its size, with r²SCAN's changes of energy in a larger supercell of 168 atoms", "program": "VASP 6.6.1, with our DFT code for the band gap and the permittivities, and pydefect 0.10.1 for the correction", "known_error": "Only two deep acceptors' levels were checked, which were 0.06 and 0.13 eV deeper than measured; it binds localised holes less deeply than our study in r²SCAN, by up to 2 eV in the widest gaps; those tests had no larger supercell and no relaxation in the hybrid. This method failed a later check on impurities of many sorts, though it would have passed without the cases in Ge. It missed 11 of 52 measured levels, and we allowed at most a fifth. With each missed one put at a band edge, it was off by 17% of the gap on average, and a guess of mid-gap by 24%. That leaves out 54 more, which it hadn't settled or hadn't been run for. Of the 33 in hosts other than Ge it missed 2, and was off by 9%, against that guess's 24%."}, "notes": ["Charges from +1 to −1 were calculated, in a supercell of 84 atoms whose images lie 10.9 Å apart. There, at one mean-value k-point, away from Γ, VASP relaxed ten defect structures with PBEsol, and then, with r²SCAN, the best at each charge that the defect held. A relaxation stops, often at its first step in the second functional, once it is predicted to gain under 4 meV more in the first or 8 meV in the second, and that gain is counted. One that runs out of steps may have up to 50 meV left. The size correction (after Kumagai and Oba) uses a static permittivity of 4.9 to 8.8 by axis.", "Only the nearest neighbours are listed, so longer bonds may be left out.", "The remaining notes are on the crystal's structure and ground state.", "The gap in r²SCAN is typically 20 to 30% too narrow, by our tests."], "caution": "Some of these results are doubtful; see the notes after them.", "structure": {"cell": {"a": 5.469, "b": 13.925, "c": 4.85}, "sites": [["Si", "8b", 0.0971, 0.2023, 0], ["C", "4a", 0, 0, 0.0489], ["N", "8b", 0.0286, 0.0856, 0.0551], ["N", "8b", 0.1257, 0.2281, 0.6543]], "relaxed_in": "r²SCAN", "starting_structure": "a calculated one from the Materials Project"}, "values": {"host_band_gap_eV": 5.79, "stable_charges": [0, -1], "further_charges_may_be_stable": true, "transition_levels": [{"charges": "0/-1", "above_valence_band_eV": 1.65, "below_conduction_band_eV": 4.15}], "capture_of_a_carrier": {"charge_before": 0, "captures": "electron", "zero_phonon_line_eV": 4.15, "relaxation_energy_eV": 0.68, "mean_phonon_energy_meV": 106, "huang_rhys_factor": 6.4, "classical_barrier_to_nonradiative_capture_eV": 4.37, "emission_peak_if_radiative_eV": 3.46, "emission_width_at_300_K_eV": 0.65}}, "ground_state": {"method": "r²SCAN", "program": "our DFT code", "energy_above_hull_meV_per_atom": 85, "magnetic_order": "none"}, "notes_on_the_results": {"notes": ["VASP then relaxed the perfect cell and four of the defect's structures in HSE06, on the same lattice. The perfect cell's atoms moved by up to 0.02 Å, which gained 0.03 eV, and the defect's structures were given the same moves beforehand. The valence-band top is the perfect cell's highest level, moved by r²SCAN's step from its k-point to the true top. The gap of 5.79 eV is HSE06's by our DFT code on r²SCAN's structure, plus the 0.02 eV by which relaxing widened it at the cell's k-point.", "With r²SCAN, VASP also relaxed the states that are stable or nearly so in a larger supercell, of 168 atoms whose images lie 13.9 Å apart, and corrected them likewise. That changed their energies by −0.01 eV at 0 and +0.04 eV at −1. HSE06 wasn't run in that cell, and its energies at those charges are given the same changes.", "As the Fermi level rises through the gap, the defect's charge goes from 0 to −1. (0/−1) lies 1.65 eV above the valence-band top and 4.15 eV below the conduction-band bottom. No positive state was found to be stable in the gap (but no starting structure put a second hole into the first one's distortion).", "Counting from the valence-band top, the study from r²SCAN's energies, in HSE06's gap of 5.77 eV on r²SCAN's structure, has (0/−1) at 2.29 eV. That study's energy at a charge of 0 isn't plain r²SCAN's, whose self-interaction tends to spread a carrier. The trapped hole's energy is taken from its orbital, as calculated in the same structure without that carrier.", "At a charge of −1, it has 2 N at 1.30 Å, where C had 2 N at 1.20 Å. At a charge of 0, with one unpaired electron and 74% of the atoms' spin on two N, it has 2 N at 1.30 Å, where C had 2 N at 1.20 Å.", "The defect's own relaxation in HSE06 gained 0.08 eV at +1, 0.02 eV at 0 and 0.03 eV at −1. With self-interaction taken out, the study in r²SCAN traps a hole 2.29 eV from the valence-band top, at a charge of 0. Methods can differ by half an eV or more on such a carrier, even on one structure.", "At a charge of 0 the defect can capture an electron from the conduction-band bottom, which frees 4.15 eV. The atoms then move, by 1.1 amu^½ Å in mass-weighted distance, and give 0.68 eV to phonons, so the emission peaks at 3.46 eV. Of that relaxation, 0.28 eV is the correction for the cell's size, mostly for the ions' polarisation beyond it. The motion and its forces are only those within the cell. By the forces that set off that motion, the phonons' mean energy is 106 meV, and so the Huang–Rhys factor is 6.4. That makes the band 0.64 eV wide at half its height in the cold, and 0.65 eV at 300 K. The two states' parabolas cross 4.4 eV up, which is the classical barrier to capture without light. Any error in HSE06's gap passes into these energies. Stiff modes rule the phonons' mean energy, so the Huang–Rhys factor is a lower bound. In our one test, HSE06 put the emission of C in GaN 0.6 eV too low.", "HSE06 often makes so wide a gap too narrow, by a few tenths of an eV or, in the widest, by over 2 eV, so levels may lie further from one edge or both than is given, and one just inside the true gap may be missed.", "The functionals r²SCAN, HSE06 and DD-RSH-CAM agree that this defect can turn negative (an acceptor level), but not on whether it can also turn positive (a donor level): in r²SCAN and HSE06 it is stable at a charge of 0 and −1; in DD-RSH-CAM at +1, 0 and −1. A level counts here however deep it is, and needn't dope the crystal. Further charges may be stable in each. The one level that can be compared is (0/−1): r²SCAN, HSE06 and DD-RSH-CAM put it 40%, 28% and 35% of the way up their gaps, and differ by 12% of the gap. These results aren't independent: each hybrid starts from r²SCAN's structures and spins and tries no other charge, and r²SCAN takes HSE06's band edges.", "Across a series of dopants on C's site in this crystal, r²SCAN, HSE06 and DD-RSH-CAM only partly agree on the trend of the levels that all three give as values. Among 9 dopants, 21 pairs of those levels have the same charges and lie at least 5% of the gap apart in some functional, and all three put 16 of these pairs in the same order. That leaves out any level that one of them doesn't settle, on which they may agree less. On whether a dopant can turn positive, negative, both or neither anywhere in the gap, they agree for 4 of the 6 whose stable charges all three give."]}, "run_times": {"this_property": ["Our DFT code, r²SCAN single point (14 atoms, 75 k-points): 8 s on 4 vCPUs (AMD EPYC).", "Our DFT code, HSE06 single point with band energies (14 atoms, 36 k-points, bands at 5 k-points): 26 s on 16 vCPUs (AMD EPYC).", "Our DFT code, r²SCAN single point with band energies (14 atoms, 144 k-points, bands at 4 k-points): 12 s on 4 vCPUs (AMD EPYC).", "Our DFT code, r²SCAN DFPT Γ-point phonons, permittivity and Born charges with their ground state (14 atoms, 75 k-points, further k-points of its own for the field's response): 12 s on 16 vCPUs (AMD EPYC).", "pydefect, finite-size charge corrections, 20 runs: 2 to 4 s each on 4 vCPUs, summing to 54 s.", "Its runs, timed or not, include those on the perfect crystal, and the semilocal search for the defect's structures."]}}